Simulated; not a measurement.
{"formula": "V4O3F9", "space_group": "P1", "property": "magnetic ground state among collinear orders", "method": {"name": "r²SCAN+U (U = 1 eV on V)", "program": "dft", "known_error": "On oxides and halides with a U in our tests, it told rightly whether a magnet has a net moment or is an antiferromagnet in 158 of 184, missed measured ordered moments by 0.3 μB on average, and gave an order to 10 of 11 that really have none. Its competing phases and elements may have used any of our builds. Put on one zero, their energies agreed within 0.13 meV per atom in nine of ten, but about one magnetic run in fifty ended in another state."}, "notes": ["The moments are spins alone, and a site's is that within a sphere whose radius is about 0.4 of its atom's shortest bond.", "A label such as V1 counts that element's sites, in the structure's order.", "In our tests on five chlorides and bromides, the gap in r²SCAN with a U was up to 1.5 eV too narrow. We have tested no fluoride, whose gap may be several eV too narrow."], "caution": "Some of these results are doubtful; see the notes after them.", "values": {"magnetic_order": "antiferromagnetic", "kind_of_order_is_decided_in_this_method": true, "net_moment_μB_per_formula_unit": 0.0, "site_moments_μB": {"V1": [0.82, -0.82], "V2": [0.86, -0.86], "V3": [1.34, -1.34], "V4": [1.37, -1.37], "V5": [0.85, -0.85], "V6": [0.85, -0.85], "V7": [0.83, -0.83], "V8": [0.83, -0.83], "O1": [0.18, -0.18], "O2": [0.19, -0.19], "O3": [0.17, -0.17], "O4": [0.15, -0.15], "O5": [0.17, -0.17], "O6": [0.16, -0.16]}, "list_of_orders": [{"order": "the ground state's order (spins opposed in none of the V1–V7 pairs at 3.47 Å, all of the V6–V8 pairs at 3.63 Å, all of the V2–V8 pairs at 3.71 Å, none of the V5–V7 pairs at 3.72 Å, all of the V1–V7 pairs at 3.73 Å and all of the V5–V7 pairs at 3.74 Å)", "energy_meV_per_magnetic_atom": -1.2}, {"order": "parallel spins", "energy_meV_per_magnetic_atom": 0}, {"order": "spins opposed in none of the V1–V7 pairs at 3.47 Å, all of the V6–V8 pairs at 3.63 Å, none of the V2–V8 pairs at 3.71 Å, none of the V5–V7 pairs at 3.72 Å, none of the V1–V7 pairs at 3.73 Å and none of the V5–V7 pairs at 3.74 Å", "energy_meV_per_magnetic_atom": 0.1}, {"order": "spins opposed in all of the V1–V7 pairs at 3.47 Å, all of the V6–V8 pairs at 3.63 Å, all of the V2–V8 pairs at 3.71 Å, all of the V5–V7 pairs at 3.72 Å, all of the V1–V7 pairs at 3.73 Å and all of the V5–V7 pairs at 3.74 Å", "energy_meV_per_magnetic_atom": 69}]}, "structure": {"cell": {"a": 5.103, "b": 5.292, "c": 17.147, "alpha": 89.13, "beta": 81.73, "gamma": 61.19}, "sites": [["V", "1a", 0, 0, 0], ["V", "1a", 0.0013, 0.4831, 0.5015], ["V", "1a", 0.2232, 0.834, 0.6259], ["V", "1a", 0.2271, 0.3562, 0.1253], ["V", "1a", 0.4476, 0.2574, 0.7469], ["V", "1a", 0.4573, 0.7129, 0.2498], ["V", "1a", 0.69, 0.6351, 0.8768], ["V", "1a", 0.6938, 0.1159, 0.3787], ["O", "1a", 0.1254, 0.1857, 0.0428], ["O", "1a", 0.1312, 0.6708, 0.5423], ["O", "1a", 0.2676, 0.5295, 0.6916], ["O", "1a", 0.329, 0.817, 0.9144], ["O", "1a", 0.3285, 0.5278, 0.2086], ["O", "1a", 0.3334, 0.2973, 0.4172], ["F", "1a", 0.1448, 0.3963, 0.8384], ["F", "1a", 0.1459, 0.891, 0.3391], ["F", "1a", 0.1965, 0.1523, 0.5656], ["F", "1a", 0.2048, 0.6576, 0.0595], ["F", "1a", 0.2467, 0.0586, 0.1929], ["F", "1a", 0.2992, 0.0112, 0.7164], ["F", "1a", 0.6441, 0.6268, 0.5853], ["F", "1a", 0.6448, 0.1261, 0.0835], ["F", "1a", 0.6513, 0.9365, 0.289], ["F", "1a", 0.661, 0.4381, 0.7877], ["F", "1a", 0.7002, 0.9257, 0.8099], ["F", "1a", 0.7083, 0.4141, 0.3141], ["F", "1a", 0.7578, 0.292, 0.9345], ["F", "1a", 0.7642, 0.7692, 0.4336], ["F", "1a", 0.7981, 0.0541, 0.6647], ["F", "1a", 0.8076, 0.5863, 0.1659], ["F", "1a", 0.8261, 0.7684, 0.9578], ["F", "1a", 0.8287, 0.2487, 0.4613]], "relaxed_in": "r²SCAN+U (U = 1 eV on V)", "starting_structure": "a calculated one from the Materials Project"}, "ground_state": {"method": "r²SCAN+U", "program": "dft", "energy_above_hull_meV_per_atom": 1}, "notes_on_the_results": {"notes": ["By their coarse meshes of k-points, the list's energies can be several meV off.", "Spins are parallel out to 3.53 Å, and opposed in all of the V6–V8 pairs at 3.63 Å and in all of the V2–V8 pairs at 3.71 Å. The pairs that O or F bridges at over 140° are V–O–V at 3.47 Å (153 to 157°) and 3.53 Å (159 to 160°), all parallel; and V–F–V at 3.71 to 3.84 Å (143 to 155°), 47% opposed.", "This is the lowest state found from 55 collinear starts. The list's distances and energies, per V, are from rougher runs with fewer k-points, on the structure relaxed from parallel spins. With the full k-points, and relaxed only where that promised a gain, this state lies 1.2 meV per V below parallel spins. Relaxing this order promised next to no gain, so its structure is the one to which the parallel start relaxed. The list leaves out further states, from +0.5 up.", "The electrons with a U may settle in several states, and this is the lowest that a search found in this cell."]}}